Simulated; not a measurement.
{"step": "TiCpCl3* → TiCpCl2* + Cl*", "covered_by": "Cl*, 10 in the cell, or 7.3 a nm²", "abbreviations": {"Cp": "cyclopentadienyl, C5H5"}, "face": "γ-TiAl(110)", "about": "Part of a network of reactions for the thermal atomic layer deposition of TiAl on itself. The slab was cut from the crystal at rev-vdW-DF2's lattice (a = 2.808, c = 4.064 Å), and is 8.4 Å thick, with its lowest 57% of atoms held and Al outermost. Its indices are those of the usual four-atom cell, whose a is √2 times that one. In rev-vdW-DF2 it had the lowest surface energy, by only 1 to 3%, of 8 endings of 5 low-index faces that aren't polar, each in its smallest cell, at chemical potentials midway between those of the film's equilibria with its two neighbouring solids. In rev-vdW-DF2's tests of this slab with Cl, CO and an adatom, a finer k-mesh than the energies' moved an energy of adsorption by up to 0.02 eV (1.3%), a wider cell (where the site was the same) by 0.02 eV (1.4%), and more held layers by 0.09 eV (6.0%), where the percentages are of those energies' mean size. The film is taken to be this form of the crystal, though it may grow in another, or be amorphous. The clean slab has no moment in rev-vdW-DF2, but r²SCAN+rVV10 has a magnetic state that is 5 meV an atom lower, which isn't used.", "method": "Plane-wave PAW DFT in our DFT code. rev-vdW-DF2 made the structures and vibrations, from starts that learned potentials proposed, and r²SCAN+rVV10, optB88-vdW and RPBE are single points on those structures. optB88-vdW is close kin to rev-vdW-DF2, so their agreement shows little. RPBE has no dispersion, so it binds large fragments too weakly, to the slab and to each other. A star marks what is adsorbed. Energies are electronic, with no zero-point energy unless they say so. PET-MAD ran with D3 dispersion. The slab is Al48Ti36, with its lowest 48 atoms held, in a cell of 1.37 nm² by 30 Å, with a dipole correction. Its k-mesh is 2×2 shifted for structures and 3×3 for energies, which are extrapolated from a Gaussian smearing of 0.2 eV. Each energy had a search for lower electronic states. rev-vdW-DF2's also tested for a magnet, and the other methods have spin only where it found one. In a bond or a structure the slab's atoms are marked (s) and the layer's (l), and z is from the slab's highest atom under the layer alone. Atoms count as bonded within 1.22 times the sum of their covalent radii plus 0.1 Å, and hollows of different stacking aren't told apart. Wavenumbers are with the slab held still, so by the reduced mass the stretch of a bond to one of its atoms is too low, by up to about half where that atom is much the lighter. The layer is held still too, so the stretch of a heavy atom's bond to one of its light atoms can be several times too low. The layer's copies are spectators, and whatever the equation names is added to them. Every structure has that same count, which stay whole on the slab but are arranged anew, and its energy is taken against the layer alone, as its own search arranged it, which needn't be the lowest way. What is added can squeeze the spectators into the rest of a small cell, which can cost more than on a wide face at this coverage. Only a metal atom that is added, bare or in a complex, may bond to spectators, and not if one of its ligands is their like. Any other bond to one counts as another species, and so as another step. Whether such a layer would form, or last at a process's temperature, isn't tested here. Each reactant and product is at its lowest found, in a cell of its own with the whole layer. But TiCpCl3* was sought by landing the free molecule, so a lower form may lie behind a barrier. A path may pass through such a form, and the values still count from the given one.", "the_layer_alone_in_rev-vdW-DF2": {"copies_by_their_bonds": {"Cl to 2 Al": 5, "Cl to 1 Al and 2 Ti": 3, "Cl to 1 Al": 2}, "it_rebuilds_the_face": "It moves atoms of the slab by up to about 1.5 Å."}, "search": "The learned potential PET-MAD began 18 scans and 40 guesses with the bonds half made, tried tops in 80 further arrangements of the spectators, and refined the lowest.", "known_errors": ["Against 15 barriers of small molecules on Ru, Rh, Ir and NiAl, derived from measurements (three are those of functionals that match molecular beams, one of them RPBE), the mean absolute error was 0.41 eV (46% of the mean size) in rev-vdW-DF2, 0.50 (55%) in r²SCAN+rVV10, 0.35 (39%) in optB88-vdW and 0.16 (18%) in RPBE. On average rev-vdW-DF2 put the 7 from the gas 0.56 eV (77%) too low, the 5 splittings on the surface 0.29 eV (31%) too low and the 3 recombinations 0.28 eV (22%) too high. In rev-vdW-DF2, 29 differences between them of over 0.2 eV (0.87 on average) were 58% off, and 86% had the right sign. So rev-vdW-DF2 missed our pass mark (0.2 eV and 25%, with differences under 50% off and 85% right in sign). RPBE met it. Trends between faces are barely tested. No measured case had a halogen, a precursor or a large ligand, or was on Mo or a silicide.", "In all 26 whole reactions that were checked against tabulated enthalpies (of metal halides, carbonyls and RuO₄), all four methods put the way from the gaseous precursor to the film too far uphill, by a mean 1.6 to 1.9 eV a molecule (47% to 57% of the mean size). Their spread doesn't show this error, and how it's shared among the steps is unknown.", "That check is of clean faces. Among spectators only two values were checked, water's binding among O on Ru and CO's barrier to burning among O on Rh (with 0.44 of a layer, against the measured 0.5), and the mean absolute error was 0.18 eV (20% of the mean size) in rev-vdW-DF2, 0.33 (37%) in r²SCAN+rVV10, 0.18 (21%) in optB88-vdW and 0.27 (30%) in RPBE. These are too few for a pass.", "A lower arrangement may exist. A fragment that is no step's reactant has seldom had such a start.", "Of 161 random states and tops on covered faces, a search twice as long from another seed found one lower by over 0.1 eV for 29 (18%), by 1.12 eV at most, and only a higher one for 25. It found one for 1 of the 2 that had none.", "In 14 random cases with no spin in the narrower cells, VASP's r²SCAN+rVV10 gave the saddles' heights over their two ends within 0.008 eV of this program's on average (1.0% of their mean size), and 0.04 eV at worst."], "outcome": "Its barrier is unknown, which doesn't show that the step is slow. At the top that was found, a spectator had reacted or been pushed off, or an atom of the slab had left its site. That may mean that the layer leaves it no room or reacts with it, or only that the search failed.", "doubts": ["Some of these results are doubtful; see the notes after them."], "notes_on_the_results": {"doubts": ["TiCpCl3*, with the layer, moves an atom of the slab by about 2.01 Å, so it doesn't simply lie on the face as that was cut.", "TiCpCl3* has a moment, but r²SCAN+rVV10 would make the whole slab a magnet. So that method ran without spin, and its energy includes rev-vdW-DF2's change with spin, of -0.06 eV.", "TiCpCl3* has a moment in RPBE that differs from rev-vdW-DF2's by over 2 μB, so that energy may include the slab's own magnetism.", "TiCpCl3* on the clean face has a moment, but r²SCAN+rVV10 would make the whole slab a magnet. So that method ran without spin, and its energy includes rev-vdW-DF2's change with spin, of -0.10 eV.", "TiCpCl3* on the clean face has a moment in RPBE that differs from rev-vdW-DF2's by over 2 μB, so that energy may include the slab's own magnetism."]}, "run_times": ["a search for a fragment's layers with the learned potential PET-MAD (108 atoms): 5,760 s on 16 vCPUs (AMD EPYC).", "anneals by molecular dynamics, and relaxations with a learned potential, and not DFT (94 atoms): 125 s on one shared H100.", "relaxations with a learned potential, and not DFT (94 atoms): 2 s on one shared H100.", "rev-vdW-DF2 relaxation of a slab in our DFT code, 4 runs (94 atoms): 84 to 221 s each on 16 vCPUs (AMD EPYC).", "rev-vdW-DF2 single point on a slab in our DFT code, with a search for lower electronic states, 4 runs (94 to 108 atoms): 35 to 354 s each on 16 vCPUs (AMD EPYC, Intel Xeon).", "a search for a fragment's poses with the learned potential PET-MAD (98 atoms): 738 s on 16 vCPUs (AMD EPYC).", "a search for a step's saddles with the learned potential PET-MAD, 2 runs (98 to 108 atoms): 2,487 to 4,771 s each on 16 vCPUs (AMD EPYC, Intel Xeon).", "a search for a fragment's poses among spectators with the learned potential PET-MAD (108 atoms): 1,241 s on 16 vCPUs (Intel Xeon).", "rev-vdW-DF2 search for a saddle and its ends in our DFT code, with the learned potential PET-MAD choosing the steps (108 atoms): 8,333 s on 16 vCPUs (Intel Xeon).", "r²SCAN+rVV10 single point on a slab in our DFT code, with a search for lower electronic states, 2 runs (94 to 108 atoms): 147 to 369 s each on 16 vCPUs (AMD EPYC, Intel Xeon).", "optB88-vdW single point on a slab in our DFT code, with a search for lower electronic states (94 atoms): 175 s on 16 vCPUs (Intel Xeon).", "RPBE single point on a slab in our DFT code, with a search for lower electronic states (94 atoms): 95 s on 16 vCPUs (Intel Xeon).", "rev-vdW-DF2 single point on a slab in our DFT code, with a search for lower electronic states (108 atoms): 806 s on 32 vCPUs (Intel Xeon).", "optB88-vdW single point on a slab in our DFT code, with a search for lower electronic states (108 atoms): 549 s on 32 vCPUs (Intel Xeon).", "RPBE single point on a slab in our DFT code, with a search for lower electronic states (108 atoms): 279 s on 32 vCPUs (AMD EPYC).", "rev-vdW-DF2 force constants of an adsorbate by finite differences in our DFT code, 3 runs (108 atoms): 1,253 to 2,868 s each on 16 vCPUs (Intel Xeon)."]}